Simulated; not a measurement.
{"formula": "KOH·H2O", "space_group": "P2_1/c", "property": "phonon spectrum", "method": {"name": "harmonic phonons by finite displacements in r²SCAN", "program": "The DFT code for the forces and phonopy 4.13 for the interpolation, with our own scripts for the force constants and sums", "known_error": "In our tests of r²SCAN on insulators without moments, the highest optical frequency at Γ, without any longitudinal shift, was typically 1.3% from the measured one (91 crystals) and the entropy at 298 K 1.2% (62), with nine in ten within about 6 and 4%, but one soft polar mode was 30% too low."}, "notes": ["The force constants are from frozen waves at 8 distinct wavevectors, on a superlattice that is at least 11 Å across.", "The LO–TO splitting is from Born charges and ε∞ found by perturbation theory with r²SCAN.", "The optical frequencies at Γ are without the shift of the longitudinal modes.", "The sums over the modes are given whether or not the crystal survives to each temperature, and leave out anharmonicity and thermal expansion.", "An instability between the calculated wavevectors could be missed, as could a weak one to a uniform strain.", "The Debye temperature is that of a Debye spectrum with the same mean frequency, and can lie far from the usual one, which rests on the sound waves.", "The dispersion's lines are in the reciprocal axes of the conventional cell, and run from Γ up to the wave that doubles the primitive cell. A point with * is interpolated, which is least sure for the lowest branches, and can make a real mode imaginary. At ζ = 0 the longitudinal modes have their shift for that direction.", "Wavevectors q are in the reciprocal axes of the conventional cell.", "The remaining notes are on the crystal's structure and ground state.", "The gap in r²SCAN is typically 20 to 30% too narrow, by our tests."], "values": {"has_imaginary_modes": false, "highest_frequency_cm-1": 3683, "optical_frequencies_at_gamma_cm-1": [62, 73, 73, 84, 86, 94, 102, 103, 105, 116, 134, 139, 141, 142, 149, 159, 161, 168, 169, 172, 172, 173, 177, 222, 243, 274, 276, 324, 347, 355, 356, 375, 378, 678, 681, 705, 725, 725, 728, 762, 775, 901, 907, 968, 971, 1097, 1097, 1122, 1130, 1136, 1148, 1154, 1179, 1690, 1692, 1732, 1737, 2630, 2633, 2762, 2780, 2813, 2846, 2872, 2877, 3638, 3639, 3682, 3682], "highest_longitudinal_frequency_at_gamma_cm-1": 3683, "frequencies_at_zone_boundary_cm-1": {"q = (0, 0, 1/2)": [43, 43, 60, 60, 90, 90, 91, 91, 102, 102, 110, 110, 130, 130, 132, 132, 148, 148, 160, 160, 168, 168, 172, 172, 177, 177, 231, 231, 318, 318, 326, 326, 366, 366, 378, 378, 680, 680, 720, 720, 727, 727, 769, 769, 936, 936, 944, 944, 1098, 1098, 1120, 1120, 1148, 1148, 1168, 1168, 1712, 1712, 1715, 1715, 2683, 2683, 2809, 2809, 2842, 2842, 2877, 2877, 3638, 3638, 3682, 3682], "q = (1/2, 0, 1/2)": [48, 48, 59, 59, 77, 77, 87, 87, 96, 96, 107, 107, 136, 136, 142, 142, 150, 150, 159, 159, 165, 165, 172, 172, 176, 176, 232, 232, 317, 317, 327, 327, 356, 356, 375, 375, 683, 683, 717, 717, 728, 728, 770, 770, 935, 935, 940, 940, 1095, 1095, 1123, 1123, 1149, 1149, 1166, 1166, 1713, 1713, 1717, 1717, 2694, 2694, 2714, 2714, 2868, 2868, 2896, 2896, 3638, 3638, 3682, 3682], "q = (0, 1/2, 0)": [50, 50, 57, 57, 89, 89, 111, 111, 121, 121, 127, 127, 133, 133, 142, 142, 156, 156, 157, 157, 164, 164, 179, 179, 192, 192, 211, 211, 275, 275, 339, 339, 361, 361, 364, 364, 696, 696, 706, 706, 739, 739, 746, 746, 904, 904, 970, 970, 1110, 1110, 1130, 1130, 1149, 1149, 1161, 1161, 1691, 1691, 1734, 1734, 2631, 2631, 2770, 2770, 2827, 2827, 2862, 2862, 3664, 3664, 3672, 3672], "q = (1/2, 0, 0)": [56, 66, 71, 72, 75, 91, 97, 98, 100, 105, 107, 116, 117, 118, 133, 140, 143, 151, 157, 161, 169, 170, 172, 173, 177, 191, 221, 258, 272, 278, 325, 346, 356, 356, 375, 391, 677, 694, 705, 724, 725, 730, 762, 776, 903, 905, 966, 971, 1092, 1096, 1118, 1133, 1140, 1153, 1154, 1180, 1690, 1691, 1736, 1741, 2631, 2633, 2770, 2771, 2804, 2882, 2906, 2921, 3638, 3639, 3682, 3682], "q = (1/2, 1/2, 1/2)": [67, 67, 77, 77, 99, 99, 102, 102, 119, 119, 120, 120, 135, 135, 141, 141, 156, 156, 162, 162, 163, 163, 174, 174, 196, 196, 197, 197, 320, 320, 322, 322, 359, 359, 359, 359, 702, 702, 703, 703, 743, 743, 743, 743, 932, 932, 940, 940, 1118, 1118, 1126, 1126, 1147, 1147, 1153, 1153, 1714, 1714, 1714, 1714, 2696, 2696, 2704, 2704, 2854, 2854, 2866, 2866, 3665, 3665, 3666, 3666], "q = (0, 1/2, 1/2)": [77, 77, 83, 83, 97, 97, 105, 105, 123, 123, 124, 124, 129, 129, 130, 130, 153, 153, 156, 156, 170, 170, 181, 181, 196, 196, 197, 197, 321, 321, 322, 322, 359, 359, 361, 361, 699, 699, 701, 701, 744, 744, 744, 744, 933, 933, 941, 941, 1120, 1120, 1122, 1122, 1152, 1152, 1154, 1154, 1713, 1713, 1713, 1713, 2712, 2712, 2712, 2712, 2846, 2846, 2854, 2854, 3666, 3666, 3667, 3667], "q = (1/2, 1/2, 0)": [82, 82, 96, 96, 100, 100, 110, 110, 114, 114, 123, 123, 127, 127, 133, 133, 141, 141, 156, 156, 167, 167, 183, 183, 198, 198, 210, 210, 275, 275, 338, 338, 364, 364, 367, 367, 696, 696, 713, 713, 738, 738, 746, 746, 904, 904, 969, 969, 1109, 1109, 1132, 1132, 1146, 1146, 1153, 1153, 1691, 1691, 1737, 1737, 2631, 2631, 2766, 2766, 2830, 2830, 2886, 2886, 3664, 3664, 3667, 3667]}, "dispersion_cm-1": {"(ζ, 0, 0)": {"ζ = 0": [0, 0, 0, 62, 73, 73, 84, 86, 94, 102, 103, 105, 116, 134, 139, 141, 142, 149, 161, 168, 169, 171, 172, 173, 177, 220, 222, 259, 274, 276, 324, 347, 355, 356, 375, 387, 678, 699, 706, 725, 725, 728, 762, 775, 901, 907, 968, 971, 1097, 1097, 1122, 1130, 1136, 1148, 1154, 1179, 1690, 1692, 1737, 1737, 2631, 2633, 2762, 2780, 2813, 2872, 2877, 2940, 3638, 3639, 3682, 3683], "ζ = 1/4*": [32, 51, 67, 68, 73, 74, 84, 87, 94, 99, 104, 116, 117, 129, 132, 140, 142, 151, 163, 164, 168, 171, 172, 173, 177, 211, 220, 258, 271, 278, 327, 346, 355, 357, 374, 389, 677, 696, 705, 724, 725, 729, 762, 776, 902, 906, 967, 971, 1094, 1097, 1119, 1131, 1138, 1151, 1153, 1179, 1690, 1692, 1736, 1740, 2631, 2633, 2765, 2776, 2807, 2879, 2888, 2934, 3638, 3639, 3682, 3683], "ζ = 1/2": [56, 66, 71, 72, 75, 91, 97, 98, 100, 105, 107, 116, 117, 118, 133, 140, 143, 151, 157, 161, 169, 170, 172, 173, 177, 191, 221, 258, 272, 278, 325, 346, 356, 356, 375, 391, 677, 694, 705, 724, 725, 730, 762, 776, 903, 905, 966, 971, 1092, 1096, 1118, 1133, 1140, 1153, 1154, 1180, 1690, 1691, 1736, 1741, 2631, 2633, 2770, 2771, 2804, 2882, 2906, 2921, 3638, 3639, 3682, 3682]}, "(0, ζ, 0)": {"ζ = 0": [0, 0, 0, 62, 73, 73, 84, 86, 98, 102, 103, 108, 116, 134, 141, 142, 143, 150, 159, 161, 169, 171, 171, 172, 177, 222, 229, 243, 274, 276, 330, 347, 355, 356, 375, 378, 678, 681, 705, 725, 725, 730, 762, 775, 901, 907, 971, 971, 1097, 1097, 1121, 1130, 1138, 1148, 1179, 1184, 1690, 1692, 1732, 1737, 2630, 2633, 2762, 2780, 2813, 2846, 2877, 2894, 3639, 3659, 3682, 3682], "ζ = 1/4*": [28, 29, 62, 68, 75, 82, 97, 97, 98, 114, 116, 121, 130, 134, 140, 142, 147, 152, 157, 162, 162, 168, 169, 174, 179, 215, 221, 231, 274, 275, 331, 350, 351, 358, 372, 373, 682, 688, 716, 716, 722, 730, 756, 767, 902, 906, 970, 970, 1096, 1112, 1128, 1129, 1140, 1142, 1171, 1178, 1690, 1691, 1733, 1736, 2630, 2632, 2765, 2776, 2812, 2850, 2860, 2882, 3647, 3663, 3677, 3680], "ζ = 1/2": [50, 50, 57, 57, 89, 89, 111, 111, 121, 121, 127, 127, 133, 133, 142, 142, 156, 156, 157, 157, 164, 164, 179, 179, 192, 192, 211, 211, 275, 275, 339, 339, 361, 361, 364, 364, 696, 696, 706, 706, 739, 739, 746, 746, 904, 904, 970, 970, 1110, 1110, 1130, 1130, 1149, 1149, 1161, 1161, 1691, 1691, 1734, 1734, 2631, 2631, 2770, 2770, 2827, 2827, 2862, 2862, 3664, 3664, 3672, 3672]}, "(0, 0, ζ)": {"ζ = 0": [0, 0, 0, 62, 73, 73, 84, 86, 94, 102, 103, 105, 116, 134, 139, 141, 149, 154, 161, 168, 169, 171, 171, 173, 176, 177, 222, 243, 274, 324, 347, 355, 356, 359, 375, 383, 678, 683, 717, 725, 725, 728, 762, 775, 907, 917, 968, 971, 1097, 1099, 1122, 1130, 1136, 1148, 1154, 1179, 1690, 1692, 1732, 1737, 2633, 2762, 2780, 2810, 2813, 2869, 2872, 2877, 3638, 3639, 3682, 3682], "ζ = 1/4*": [22, 31, 53, 63, 77, 78, 91, 94, 96, 100, 104, 110, 114, 125, 140, 140, 153, 155, 161, 162, 164, 170, 172, 172, 177, 178, 225, 237, 290, 323, 337, 342, 363, 364, 376, 381, 678, 682, 718, 723, 725, 728, 764, 773, 915, 925, 958, 963, 1097, 1099, 1121, 1124, 1144, 1148, 1157, 1176, 1696, 1699, 1726, 1731, 2647, 2727, 2803, 2809, 2820, 2860, 2874, 2879, 3638, 3639, 3682, 3682], "ζ = 1/2": [43, 43, 60, 60, 90, 90, 91, 91, 102, 102, 110, 110, 130, 130, 132, 132, 148, 148, 160, 160, 168, 168, 172, 172, 177, 177, 231, 231, 318, 318, 326, 326, 366, 366, 378, 378, 680, 680, 720, 720, 727, 727, 769, 769, 936, 936, 944, 944, 1098, 1098, 1120, 1120, 1148, 1148, 1168, 1168, 1712, 1712, 1715, 1715, 2683, 2683, 2809, 2809, 2842, 2842, 2877, 2877, 3638, 3638, 3682, 3682]}}, "density_of_states": {"bin_width_cm-1": 200, "percent_of_modes": [36, 14, 0, 11, 6, 11, 0, 0, 6, 0, 0, 0, 0, 5, 6, 0, 0, 0, 6]}, "mean_frequency_cm-1": 956, "mean_frequency_by_element_cm-1": {"K": 119, "O": 333, "H": 1651}, "debye_temperature_of_the_mean_frequency_K": 1835, "widest_gap_cm-1": 889, "branch_groups": [{"branches": 28, "range_cm-1": [0, 259], "kinetic_energy_percent": {"O": 54, "K": 42}}, {"branches": 8, "range_cm-1": [271, 391], "kinetic_energy_percent": {"O": 91}}, {"branches": 8, "range_cm-1": [677, 776], "kinetic_energy_percent": {"H": 97}}, {"branches": 4, "range_cm-1": [901, 971], "kinetic_energy_percent": {"H": 98}}, {"branches": 8, "range_cm-1": [1091, 1184], "kinetic_energy_percent": {"H": 97}}, {"branches": 4, "range_cm-1": [1690, 1741], "kinetic_energy_percent": {"H": 95}}, {"branches": 8, "range_cm-1": [2630, 2941], "kinetic_energy_percent": {"H": 93}}, {"branches": 4, "range_cm-1": [3638, 3683], "kinetic_energy_percent": {"H": 94}}], "zero_point_energy_meV_per_atom": 177.9, "vibrational_free_energy_meV_per_atom": {"50 K": 178, "100 K": 176, "200 K": 166, "298 K": 151, "600 K": 80, "1000 K": -57}, "vibrational_entropy_J_per_K_mol_atoms": {"50 K": 1.7, "100 K": 5.6, "200 K": 12.2, "298 K": 17.1, "600 K": 27.9, "1000 K": 37.5}, "isochoric_heat_capacity_J_per_K_mol_atoms": {"50 K": 3.7, "100 K": 7.7, "200 K": 11.2, "298 K": 13.3, "600 K": 17.4, "1000 K": 20.2}, "isochoric_specific_heat_at_298_K_J_per_g_K": 1.08, "mean_on_site_force_constant_N_per_m": {"K": 40, "O": 384, "H": 226}, "rms_displacement_along_one_axis_at_298_K_Å": {"K": 0.15, "O": 0.158, "H": 0.181}, "rms_displacement_along_one_axis_at_0_K_Å": {"K": 0.065, "O": 0.079, "H": 0.132}, "rms_displacement_by_axis_at_298_K_Å": {"K": {"a": 0.15, "b": 0.149, "c": 0.15}, "O": {"a": 0.154, "b": 0.163, "c": 0.156}, "H": {"a": 0.185, "b": 0.176, "c": 0.181}}}, "measured": ["Measured on KOH(H2O) (phase not stated): standard entropy 28 cal/(mol K) (298.15 K)."], "structure": {"cell": {"a": 5.817, "b": 5.734, "c": 7.827, "beta": 109.53}, "sites": [["K", "4e", 0.2031, 0.2448, 0.4248], ["O", "4e", 0.1552, 0.7438, 0.4142], ["O", "4e", 0.4448, 0.6368, 0.7372], ["H", "4e", 0.269, 0.701, 0.5399], ["H", "4e", 0.2685, 0.7089, 0.8462], ["H", "4e", 0.488, 0.0271, 0.2469]], "relaxed_in": "r²SCAN", "starting_structure": "a calculated one from the Materials Project"}, "ground_state": {"method": "r²SCAN", "program": "dft", "energy_above_hull_meV_per_atom": 0, "magnetic_order": "none"}, "notes_on_the_results": {"notes": ["The zone's boundary is listed only where a wave doubles the cell. The softest mode there has 55% of its kinetic energy on K and 41% on O, and moves the atoms mostly along b."]}, "run_times": {"this_property": ["r²SCAN single point, 37 runs (24 atoms, 48 k-points): 13 to 20 s each on 4 vCPUs (AMD EPYC), summing to 10 min.", "r²SCAN single point, 126 runs (48 atoms, 24 k-points): 6 to 14 s each on 16 vCPUs (AMD EPYC), summing to 21 min.", "r²SCAN DFPT permittivity and Born charges with their ground state (24 atoms, 36 k-points, further k-points of its own for the field's response): 14 s on 16 vCPUs (AMD EPYC).", "phonopy, phonon spectrum and thermal properties from given force constants (24 atoms): 8 s on 4 vCPUs (AMD EPYC).", "phonopy, phonon density of states from given force constants (24 atoms): 4 s on 4 vCPUs (AMD EPYC).", "phonopy, phonon dispersion from given force constants (24 atoms): 2 s on 4 vCPUs (AMD EPYC).", "Together these used 6.4 vCPU-hours."]}}